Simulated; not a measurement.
{"formula": "KBeP", "space_group": "Pnma", "property": "effective masses", "method": {"name": "r²SCAN without spin–orbit coupling or phonons, as the bare bands' conductivity masses, averaged over each edge's carriers at 300 K", "program": "The DFT code and BoltzTraP2 26.3.1", "known_error": "In our tests against HSE06 with spin–orbit coupling, r²SCAN's mean masses were 8% off for the electrons of 12 semiconductors and 13% off for the holes of nine, which were mostly too light."}, "notes": ["A carrier's mass is the harmonic mean over directions.", "The distance to the next band is the least at one k-point, among the states within 0.1 eV of the edge.", "Values are capped at 50 mₑ. A heavier mass is only rough, and the interpolation's noise can make it far too light.", "Coordinates of k are in the reciprocal axes of the conventional cell.", "The remaining notes are on the crystal's structure and ground state.", "The gap in r²SCAN is typically 20 to 30% too narrow, by our tests."], "structure": {"cell": {"a": 6.022, "b": 3.714, "c": 12.156}, "sites": [["K", "4c", 0.0941, 0.25, 0.161], ["Be", "4c", 0.066, 0.25, 0.4651], ["P", "4c", 0.3557, 0.25, 0.892]], "relaxed_in": "r²SCAN", "starting_structure": "a calculated one from the Open Quantum Materials Database"}, "values": {"electron_mass_mₑ": 1.4, "electron_masses_by_direction_mₑ": {"along b": 0.65, "along a": 1.8, "along c": 15}, "electron_density_of_states_mass_mₑ": 3.8, "effective_density_of_conduction_states_at_300_K_per_cm3": 1.9e+20, "conduction_bottom_at": "near k = (0, 0.48, 0.01)", "distance_to_the_next_conduction_band_eV": 0.0, "hole_mass_mₑ": 0.54, "hole_masses_by_direction_mₑ": {"along b": 0.18, "along a": 28, "along c": "over 50"}, "hole_density_of_states_mass_mₑ": 3.8, "effective_density_of_valence_states_at_300_K_per_cm3": 1.8e+20, "valence_top_at": "Γ", "distance_to_the_next_valence_band_eV": 0.0}, "ground_state": {"method": "r²SCAN", "program": "dft", "energy_above_hull_meV_per_atom": 0, "magnetic_order": "none"}, "notes_on_the_results": {"notes": ["Holes, whose edge lies at Γ: 0.18 mₑ along b, 28.1 along a and 98 along c, with a harmonic mean of 0.54. Their density-of-states mass, with all bands and valleys, is 3.78 mₑ. At the edge's own wavevector, the next band lies 0.03 eV lower. Among the states within 0.1 eV of the edge, that vertical distance falls to zero.", "The interpolation failed our checks on a uniform k-mesh of 216 points, so these masses are from one of 520, with any finer points near the band edges."]}, "run_times": {"this_property": ["r²SCAN single point with band energies, 3 runs (12 atoms, 32 k-points): from 4 s (bands at 2 k-points) to 12 s (bands at 50 k-points) on 4 vCPUs, summing to 23 s.", "r²SCAN single point with band energies, 11 runs (12 atoms, 32 k-points): from 8 s (bands at 246 k-points) to 19 s (bands at 737 k-points) on 16 vCPUs, summing to 2.1 min.", "BoltzTraP2, band interpolation and Boltzmann transport (12 atoms, 8 bands, 780 irreducible k-points): 23 s on 4 vCPUs (Intel Xeon).", "BoltzTraP2, band interpolation and Boltzmann transport (12 atoms, 8 bands, 2,123 irreducible k-points): 91 s on 32 vCPUs (AMD EPYC).", "Together these used 85 vCPU-minutes."]}}